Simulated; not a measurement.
{"formula": "BaC2", "space_group": "I4/mmm", "property": "infrared spectrum", "method": {"name": "r²SCAN, from the harmonic vibrations at Γ and the Born charges", "program": "dft", "known_error": "In our tests of r²SCAN on 200 measured infrared and Raman lines of 41 crystals, half of the frequencies were within 1.6% and nine in ten within 7%, soft ones worst, but no intensity was compared with a measurement."}, "notes": ["By symmetry, the optical modes are A1g + Eg, seen in Raman spectra alone; and A2u + Eu, seen in infrared spectra alone.", "Only a few kinds of bond are examined in naming a mode's motion, so it may also stretch others.", "The lines are at their harmonic, transverse frequencies. Stability away from Γ wasn't calculated. Intensities are areas, averaged over directions and for a mole of the formula as it's written. A relative one has the largest as 100, and is null where symmetry forbids the line. Brackets give the direction of the field that is absorbed. Only the main shares of the kinetic energy are given.", "The remaining notes are on the crystal's structure and ground state.", "A real form can lie above another if it is made at high pressure or temperature. DFT can also misrank two forms, as r²SCAN puts rutile above anatase, and hcp Co above bcc.", "The gap in r²SCAN is typically 20 to 30% too narrow, by our tests."], "values": {"infrared_active_lines": 2, "strongest_line_cm-1": 163, "its_intensity_km_per_mol": 591, "total_intensity_km_per_mol": 876, "highest_polar_longitudinal_frequency_cm-1": 309, "lines": [{"frequency_cm-1": 163, "symmetry": "Eu (⊥ c)", "relative_intensity": 100, "raman_active": false, "kinetic_energy": "C 85%", "motion": "shifts C₂ groups"}, {"frequency_cm-1": 179, "symmetry": "Eg", "relative_intensity": null, "raman_active": true, "kinetic_energy": "C 100%", "motion": "turns C₂ groups"}, {"frequency_cm-1": 186, "symmetry": "A2u (∥ c)", "relative_intensity": 48, "raman_active": false, "kinetic_energy": "C 85%", "motion": "shifts C₂ groups"}, {"frequency_cm-1": 1892, "symmetry": "A1g", "relative_intensity": null, "raman_active": true, "kinetic_energy": "C 100%", "motion": "stretches C–C"}]}, "structure": {"cell": {"a": 4.378, "c": 7.243}, "sites": [["Ba", "2a", 0, 0, 0], ["C", "4e", 0, 0, 0.4134]], "relaxed_in": "r²SCAN", "starting_structure": "a calculated one from the Materials Project"}, "measured": ["The measured highest zone-centre phonon that isn't an LO mode is 1832 cm⁻¹ (quoted by Zaleski-Ejgierd et al., arXiv:cond-mat/0701633, 2007).", "A measured frequency includes anharmonicity, which a harmonic one leaves out, and a mode that the measurement doesn't see can lie higher."], "ground_state": {"method": "r²SCAN", "program": "dft", "energy_above_hull_meV_per_atom": 51, "magnetic_order": "none"}, "notes_on_the_results": {"notes": ["The Born charges, as means over directions and each element's atoms, are 2.47 for Ba and −1.24 for C.", "The remaining notes are on the crystal's structure and ground state.", "Another structure of this formula, one from the Materials Project in space group C2/c, lies 6 meV per atom below the crystal."]}, "run_times": {"this_property": ["r²SCAN DFPT Γ-point phonons, permittivity and Born charges with their ground state (3 atoms, 200 k-points, further k-points of its own for the field's response): 14 s on 4 vCPUs (AMD EPYC)."]}}